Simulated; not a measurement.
{"formula": "TmPdIn", "space_group": "P-62m", "property": "electron–phonon coupling and superconductivity", "method": {"name": "Harmonic phonons and their coupling to the electrons by linear response in r²SCAN, without spin–orbit coupling, and then the isotropic Eliashberg equations, with an assumed μ* of 0.13, the conventional value (arXiv:cond-mat/9604124), which we take at the phonons' root mean square energy", "program": "our DFT code", "known_error": "In our tests on 39 superconductors it gave 0.3 to 5.5 times the measured transition temperature, and typically 1.3 times, on 20 its λ was typically 1.5 times the value inferred from experiment, and a few metals that hardly superconduct, or don't, got transitions of up to 12 K, but no crystal in those tests has 4f moments."}, "notes": ["The mesh of phonons stands for a supercell 11 Å wide. The electrons' smearing of 0.4 eV, with which the phonons were calculated, can hide a weak charge-density wave. For the sums over the Fermi surface, the phonons and their coupling were interpolated onto a much denser mesh.", "Spin fluctuations are left out, and if they are strong here they would lower the transition, or remove it. The 4f moments of Tm, which would break the pairs and could remove any transition, are left out.", "Our own script gets the gap at 0 K, which is Δ and not 2Δ, from the isotropic transition by Mitrović's fit, the coherence length from that gap, and the penetration depth from λ and the plasma energy, as means over directions for a crystal without defects.", "The remaining notes are on the crystal's structure and ground state.", "Tm is calculated as trivalent, with its 4f electrons held in the core, so their moment and levels are left out. Its PAW file is pslibrary's, regenerated with an added f projector that was set by agreement with VASP."], "caution": "Some of these results are doubtful; see the notes after them.", "structure": {"cell": {"a": 7.622, "c": 3.757}, "sites": [["Tm", "3f", 0.4071, 0, 0], ["Pd", "1a", 0, 0, 0], ["Pd", "2d", "1/3", "2/3", 0.5], ["In", "3g", 0.7387, 0, 0.5]], "relaxed_in": "r²SCAN", "starting_structure": "a calculated one from the Materials Project"}, "values": {"electron_phonon_coupling_lambda": 0.62, "lambda_by_the_element_that_moves": {"Tm": 0.26, "Pd": 0.18, "In": 0.18}, "three_lowest_branches_share_of_lambda_percent": 29, "most_strongly_coupled_share_of_the_zone_that_gives_half_of_lambda_percent": 41, "superconducting_temperature_without_4f_moments_K": 1.8, "superconducting_temperature_at_other_mu_star_without_4f_moments_K": {"0.10": 2.5, "0.16": 1.1}, "superconducting_temperature_anisotropic_without_4f_moments_K": 2.0, "superconducting_temperature_by_mcmillans_formula_without_4f_moments_K": 1.9, "superconducting_temperature_by_allen_and_dynes_formula_without_4f_moments_K": 2.0, "superconducting_gap_without_4f_moments_meV": 0.27, "gap_spread_without_4f_moments_percent": 41, "london_penetration_depth_without_4f_moments_nm": 63, "coherence_length_without_4f_moments_nm": 200, "sommerfeld_coefficient_with_phonon_enhancement_mJ_per_K2_per_mol_of_formula_units": 8.5, "states_of_both_spins_at_fermi_level_per_eV_per_atom": 0.74, "plasma_energy_eV": 4.0, "root_mean_square_fermi_speed_1e6_m_per_s": 0.41, "coupling_weighted_logarithmic_mean_phonon_energy_meV": 9.3, "coupling_weighted_root_mean_square_phonon_energy_meV": 11, "lambda_times_mean_square_phonon_energy_meV2": 77, "phonon_energy_below_which_half_of_lambda_lies_meV": 9.9, "highest_phonon_energy_meV": 24}, "ground_state": {"method": "r²SCAN", "program": "our DFT code", "energy_above_hull_meV_per_atom": 0, "magnetic_order_without_4f_moments": "none"}, "notes_on_the_results": {"notes": ["The density of states is averaged over much less than 0.1 eV, and a mean over that range differs from it.", "The anisotropic transition temperature is from equations that let the gap vary over the Fermi surface, and follow the density of states away from the Fermi level. At a quarter of that temperature, the middle 90% of the states at the Fermi level have gaps of 0.22 to 0.34 meV, a spread of 41% of their mean.", "With an eighth of the points on the mesh for the Fermi surface, λ comes out within 1%, and the transition within 0.1 K. The full mesh's density of states is within 3% of the converged one. The phonons' own mesh wasn't refined. At q = (0, 0, 0.5) and q = (0.5, 0, 0.5) in the reciprocal axes of the cell that is given, where a distortion would double the primitive cell, the phonons are merely interpolated, so an instability there could be missed.", "The remaining notes are on the crystal's structure and ground state.", "Learned potentials relaxed some other structures of this formula and put them higher, and DFT didn't calculate them, so one may still be lower."]}, "run_times": {"this_property": ["Our DFT code, r²SCAN single point, 2 runs (9 atoms): 10 s (54 k-points) and 27 s (637 k-points) on 4 vCPUs (AMD EPYC).", "Our DFT code, r²SCAN relaxation (9 atoms, 250 k-points, 7 steps): 40 s on 4 vCPUs (AMD EPYC).", "Our DFT code, r²SCAN relaxation (9 atoms, 637 k-points, 5 steps): 20 s on 16 vCPUs (AMD EPYC).", "Our DFT code, r²SCAN DFPT electron–phonon coupling with its ground state, Boltzmann resistivity and Eliashberg equations (9 atoms, 324 k-points, 12-point q-mesh, 6,144-point fine k- and q-mesh): 14 min on 60 vCPUs (Intel Xeon).", "Together these used 14 vCPU-hours."]}}